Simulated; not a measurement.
{"formula": "BaSrAg2", "space_group": "Fm-3m", "property": "relaxed structure and formation energy", "method": {"name": "r²SCAN", "program": "dft", "known_error": "On alloys and other crystals with few anions or none in our tests, it missed measured formation enthalpies by 0.05 eV per atom and volumes by 1.5% on average. Its competing phases and elements may have used any of our builds. Put on one zero, their energies agreed within 0.13 meV per atom in nine of ten, but about one magnetic run in fifty ended in another state."}, "notes": ["A learned potential took the relaxation's first steps, and DFT finished it. No distortion of lower symmetry was looked for, except any that an order of spins or orbitals brings, so the crystal may be unstable against one.", "The hull is built from a list of measured and predicted phases of these elements, in the same method. Most of those were relaxed by a learned potential and then loosely by DFT, which in a few left the potential's cell as it was.", "In our tests the cohesive energies of 22 transition metals missed by 0.4 eV per atom on average, and a compound carries its elements' errors in proportion.", "The states at the Fermi level are averaged over about 0.1 eV.", "The formation energy is relative to bcc Ba, fcc Sr (ferromagnetic in r²SCAN, unlike the real metal; the moments lower that metal by about 8 meV per Sr atom) and fcc Ag."], "values": {"formation_energy_eV_per_atom": -0.224, "energy_above_hull_meV_per_atom": 54, "cohesive_energy_eV_per_atom": 2.62, "band_gap_eV": 0.0, "states_at_fermi_level_per_eV_per_atom": 0.79, "unenhanced_sommerfeld_coefficient_mJ_per_K2_per_mol_of_atoms": 1.85, "density_g_per_cm3": 5.73, "volume_Å3_per_atom": 31.93, "magnetic_order": "none", "dimensions_of_bonding": 3, "is_polar": false, "nearest_neighbours_Å": {"Ba–Ag": 3.46, "Sr–Ag": 3.46}, "neighbours": {"Ba": "8 Ag at 3.46 Å and 6 Sr at 4.00 Å", "Sr": "8 Ag at 3.46 Å and 6 Ba at 4.00 Å", "Ag": "4 Ba at 3.46 Å and 4 Sr at 3.46 Å"}, "shortest_distances_of_other_pairs_Å": {"Ag–Ag": 4.0}, "lowest_mixture_of_other_formulas": [{"formula": "BaAg", "space_group": "Pnma", "share_of_atoms": 0.5, "formation_energy_eV_per_atom": -0.267, "structure_is_from": "the Materials Project"}, {"formula": "SrAg", "space_group": "Pnma", "share_of_atoms": 0.5, "formation_energy_eV_per_atom": -0.289, "structure_is_from": "the Materials Project"}], "energy_above_that_mixture_meV_per_atom": 54}, "structure": {"cell": {"a": 7.994}, "sites": [["Ba", "4a", 0, 0, 0], ["Sr", "4b", 0.5, 0.5, 0.5], ["Ag", "8c", 0.25, 0.25, 0.25]], "relaxed_in": "r²SCAN", "before_relaxation": {"source": "a calculated one from the Alexandria database", "space_group": "Fm-3m", "cell": {"a": 8.071}, "sites": [["Ba", "4a", 0, 0, 0], ["Sr", "4b", 0.5, 0.5, 0.5], ["Ag", "8c", 0.25, 0.25, 0.25]]}}, "notes_on_the_results": {"notes": ["Another structure of this formula, one from Alexandria in space group Amm2, lies 45 meV per atom below the crystal. That structure has a formation energy of −0.269 eV per atom and 33.9 Å³ per atom, and is listed with 4 atoms in its primitive cell. On its own mesh of k-points, that structure's gap is zero in r²SCAN.", "No lower state came from starting with parallel spins."]}, "run_times": {"relaxation_and_ground_state": ["The learned potential PET-MAD, first guess at the structure, which DFT may not use (4 atoms): 11 s on 4 vCPUs (AMD EPYC).", "r²SCAN single point, 4 runs (4 atoms): from 6 s (7×7×7 k-mesh, light settings) to 8 s (7×7×7 k-mesh, spin-polarised, light settings) on 4 vCPUs (Intel Xeon), summing to 28 s.", "r²SCAN relaxation, 2 runs (4 atoms, 4 steps): 9 s (7×7×7 k-mesh) and 20 s (12×12×12 k-mesh) on 4 vCPUs (Intel Xeon).", "r²SCAN single point with band energies (4 atoms, 7×7×7 k-mesh, bands at 72 k-points): 18 s on 4 vCPUs (Intel Xeon).", "Together these used 5.7 vCPU-minutes."]}}